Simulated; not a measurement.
{"formula": "Ta2W3Mo2", "space_group": "C2/m", "property": "electric field gradients and quadrupole couplings", "method": {"name": "r²SCAN", "program": "dft", "known_error": "In our tests on 74 crystals, 83 quadrupole couplings of various elements lay typically 10% from the measured ones, and within 25% four times in five, though small ones can be far off."}, "notes": ["The gradients are for atoms at rest. Vzz is the tensor's principal value of largest size. A coupling is the size of eQVzz/h, for the isotope's tabulated quadrupole moment Q (Stone, IAEA, INDC(NDS)-0833, 2021). A site's number counts its element's sites in the structure's order.", "Spin–orbit coupling is left out, which can move the gradients at and beside Ta and W. In our tests it moved some heavy elements' by next to nothing, and Bi's in Bi₂Se₃ by over half.", "We haven't compared a gradient at W1 and W2 with measurement, so the known error doesn't cover it."], "caution": "Some of these results are doubtful; see the notes after them.", "values": {"sites": {"Ta": {"Vzz_1e21_V_per_m2": -1.98, "asymmetry": 0.15, "isotope": "181Ta", "quadrupole_coupling_size_MHz": 152, "highest_NQR_line_MHz": 32.4}, "W1": {"Vzz_1e21_V_per_m2": -5.0, "asymmetry": 0.37}, "W2": {"Vzz_1e21_V_per_m2": 1.6, "asymmetry": 0.36}, "Mo": {"Vzz_1e21_V_per_m2": 1.47, "asymmetry": 0.08, "Vzz_axis": "at 34° to its shortest bond (to Mo)", "isotope": "95Mo", "quadrupole_coupling_size_MHz": 0.781, "highest_NQR_line_MHz": 0.234}}}, "structure": {"cell": {"a": 9.603, "b": 4.51, "c": 5.304, "beta": 96.07}, "sites": [["Ta", "4i", 0.4266, 0, 0.7181], ["W", "2a", 0, 0, 0], ["W", "4i", 0.2838, 0, 0.1482], ["Mo", "4i", 0.1413, 0, 0.5753]], "relaxed_in": "r²SCAN", "starting_structure": "a calculated one from the Alexandria database"}, "ground_state": {"method": "r²SCAN", "program": "dft", "energy_above_hull_meV_per_atom": 33, "magnetic_order": "none"}, "notes_on_the_results": {"notes": ["By Löwdin's projections, Mo's d orbitals hold 5.33 electrons, and dxy + dx²−y² − (dxz + dyz)/2 − dz² is 0.00, with z along the axis of Vzz. These counts move charge from anions to cations, so they compare only between sites with like neighbours, and to about 0.03 electron. A positive imbalance makes Vzz more positive, but uneven p orbitals, which aren't counted, often outweigh it.", "At Ta, W1 and W2, a coarser mesh of k-points may change the gradient by up to a quarter, or by 0.04 × 10²¹ V/m² where it is small.", "The remaining notes are on the crystal's structure and ground state.", "Another structure of this formula, one from Alexandria in space group R-3m, lies 21 meV per atom below the crystal."]}, "run_times": {"this_property": ["r²SCAN single point with electric field gradients, 2 runs (7 atoms): 19 s (1,764 k-points) and 51 s (3,888 k-points) on 16 vCPUs (Intel Xeon).", "r²SCAN single point (7 atoms, 864 k-points): 17 s on 16 vCPUs (Intel Xeon).", "Together these used 23 vCPU-minutes."]}}